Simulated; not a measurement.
{"formula": "RbAuSe", "space_group": "Cmcm", "property": "electric field gradients and quadrupole couplings", "method": {"name": "r²SCAN+rVV10", "program": "dft", "known_error": "These runs use's own PAW data, which differ from the ground state's."}, "notes": ["The gradients are for atoms at rest. Vzz is the tensor's principal value of largest size. A coupling is the size of eQVzz/h, for the isotope's tabulated quadrupole moment Q (Stone, IAEA, INDC(NDS)-0833, 2021).", "Spin–orbit coupling is left out, which can move the gradients at and beside Au. In our tests it moved some heavy elements' by next to nothing, and Bi's in Bi₂Se₃ by over half.", "The remaining notes are on the crystal's structure and ground state.", "The gap in r²SCAN+rVV10 is typically 20 to 30% too narrow, by our tests.", "With spin–orbit coupling a gap in r²SCAN+rVV10 is usually too narrow, so it needn't be nearer the real one than the gap without."], "values": {"sites": {"Rb": {"Vzz_1e21_V_per_m2": -5.54, "asymmetry": 0.7, "isotope": "87Rb", "quadrupole_coupling_size_MHz": 17.9, "highest_NQR_line_MHz": 9.64}, "Au": {"Vzz_1e21_V_per_m2": -48.7, "asymmetry": 0.11, "Vzz_axis": "towards a neighbouring Se", "isotope": "197Au", "quadrupole_coupling_size_MHz": 644, "highest_NQR_line_MHz": 322}, "Se": {"Vzz_1e21_V_per_m2": -27.0, "asymmetry": 0.06}}}, "structure": {"cell": {"a": 6.719, "b": 8.348, "c": 6.688}, "sites": [["Rb", "4c", 0, 0.3686, 0.25], ["Au", "4a", 0, 0, 0], ["Se", "4c", 0, 0.788, 0.25]], "relaxed_in": "r²SCAN+rVV10", "starting_structure": "a measured one from the Crystallography Open Database"}, "ground_state": {"method": "r²SCAN+rVV10", "program": "dft", "energy_above_hull_meV_per_atom": 0, "magnetic_order": "none"}, "notes_on_the_results": {"notes": ["Among the atoms of Au, Vzz lies along 2 different directions.", "By Löwdin's projections in the DFT code, Au's d orbitals hold 9.74 electrons, and dxy + dx²−y² − (dxz + dyz)/2 − dz² is +0.22, with z along the axis of Vzz. These counts move charge from anions to cations, so they compare only between sites with like neighbours, and to about 0.03 electron. A positive imbalance makes Vzz more positive, but uneven p orbitals, which aren't counted, often outweigh it.", "The gradient at Au is less sure than the known error says. Those of linear gold(I) were 11 to 38% too small, and those of square-planar gold(III) up to 1.9 mm/s off, most of all where the measured one is near zero."]}, "run_times": {"this_property": ["r²SCAN+rVV10 single point with electric field gradients (6 atoms, 192 k-points): 15 s on 4 vCPUs (Intel Xeon).", "r²SCAN+rVV10 single point (6 atoms, 192 k-points): 33 s on 4 vCPUs (AMD EPYC).", "Together these used 3.2 vCPU-minutes."]}}